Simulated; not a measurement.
{"material": "Al0.67Sc0.33N with Ca on 8.33% of the cation sites and Hf on 8.33% of the cation sites, stress-free", "series": ["Wurtzites with 4 Ca on cation sites and 4 Hf on cation sites, in a cell of 48 formula units, stress-free: the host changes", "Al0.67Sc0.33N with 4 X on cation sites and 4 Hf on cation sites, in a cell of 48 formula units, stress-free: the element X changes", "Al0.67Sc0.33N with 4 Ca on cation sites and 4 X on cation sites, in a cell of 48 formula units, stress-free: the element X changes", "Al0.67Sc0.33N with n Ca on cation sites and n Hf on cation sites, in a cell of 48 formula units, stress-free: the number n changes"], "method": "Plane-wave PAW DFT in our DFT code, with static nuclei, in a neutral periodic cell of 48 formula units, Al24Sc16Hf4Ca4N48. Structures were searched with the learned potential PET-MAD, which also proposed the steps, and relaxed on r²SCAN+rVV10's forces at the k-point (¼, ¼, ¼). Values in r²SCAN, PBEsol and LDA are each relaxed again in that functional, on its own lattice, and HSE06's are single points on the r²SCAN+rVV10 structures. Energies, gaps and charges are taken on four k-points that include Γ, after a search for lower electronic states, which also tries spin in the main method, and in the others if the gap is narrow. A gap is between the last filled and the first empty level there, a defect's included. The smooth cutoff is centred at 570 eV, or 510 eV in HSE06. The cell's size and c/a are free, and it keeps its hexagonal or cubic shape. The cations are in one fixed quasi-random arrangement. Coordinations are Hoppe's effective ones, with their weighted bond lengths. The layered structure is the wurtzite's own cell, relaxed with each column's mean buckling held at zero, so it needn't be a minimum. Rock salt and zinc blende have a quasi-random arrangement of their own. Two cells' levels are lined up by the mean electrostatic potential at their N atoms. There is no vibrational, surface or interface energy.", "known_errors": ["The checks against measurements give mean differences, for r²SCAN+rVV10 unless another method is named. Our marks were set beforehand. A value's is in brackets, and changes between compositions or stresses have to be within 50% of their size, with 80% going the right way.", "The lattice constant a, against AlScN and GaScN films: 0.8% off on 13 values (mark 1%); the changes are 31% off; 9 of 9 go the right way. This met our marks.", "The ratio c/a, against AlScN, AlBN, GaScN and ZnMgO films: 0.9% off on 20 values (mark 1.5%); the changes are 33% off; 12 of 12 go the right way. This met our marks.", "The HSE06 gap, against AlScN, AlBN, AlYN and ZnMgO films: 12% off on 13 values (mark 10%); the changes are 39% off; 7 of 8 go the right way. This missed our marks.", "The dopant's share past which rock salt is lower than wurtzite, against where it first appears in films: 33% off on 4 values (mark 25%). This missed our marks. It's 49% against 35 to 40% in AlScN, 37% against 58% in ZnMgO, and 19% against 30% in AlCrN.", "Other dopants weren't checked, nor the effects of vacancies or strain.", "VASP's r²SCAN+rVV10 differs by 1% on 7 energies (of 339 meV per formula unit on average).", "In undoped crystals, on 33 energies (of 350 meV per formula unit on average), the differences from the RPA are 3% for r²SCAN+rVV10, 5% for r²SCAN, 9% for PBEsol, 6% for LDA and 4% for HSE06.", "A doped cell's stress-free phases are searched twice, the second time harder. So a lower form may remain.", "Another quasi-random arrangement of the dopants changed 36 energies between phases by 5% on average, and 27 meV per formula unit at most."], "energy_over_the_wurtzite_phase_meV_per_formula_unit": {"layered hexagonal (held flat)": {"r²SCAN+rVV10": 51.9, "r²SCAN": 61.5, "PBEsol": 23.7, "LDA": 16.5, "HSE06": 51.5, "methods_agree_on_the_sign": "yes"}, "rock salt": {"r²SCAN+rVV10": 44.4, "r²SCAN": 90.3, "PBEsol": -13.5, "LDA": -37.1, "HSE06": 65.5, "methods_agree_on_the_sign": "no"}, "zinc blende": {"r²SCAN+rVV10": 139.4, "r²SCAN": 136.1, "PBEsol": 133.9, "LDA": 143.1, "HSE06": 141.5, "methods_agree_on_the_sign": "yes"}}, "lowest_of_these": {"r²SCAN+rVV10": "wurtzite", "r²SCAN": "wurtzite", "PBEsol": "rock salt", "LDA": "rock salt", "HSE06": "wurtzite"}, "changes": {"from": "AlN with Sc on 33.3% of the cation sites, stress-free", "the layered hexagonal (held flat) phase's energy over the wurtzite phase's, in meV per formula unit": {"r²SCAN+rVV10": -23.7, "r²SCAN": -24.8, "PBEsol": -17.0, "LDA": -14.5, "HSE06": -22.6, "methods_agree_on_the_sign": "yes"}, "the rock salt phase's energy over the wurtzite phase's, in meV per formula unit": {"r²SCAN+rVV10": -57.5, "r²SCAN": -57.1, "PBEsol": -39.9, "LDA": -40.4, "HSE06": -43.5, "methods_agree_on_the_sign": "yes"}, "the zinc blende phase's energy over the wurtzite phase's, in meV per formula unit": {"r²SCAN+rVV10": 35.8, "r²SCAN": 34.0, "PBEsol": 35.0, "LDA": 39.9, "HSE06": 34.6, "methods_agree_on_the_sign": "yes"}, "the wurtzite phase's gap, in eV": {"r²SCAN+rVV10": -1.25, "r²SCAN": -1.28, "PBEsol": -1.08, "LDA": -1.11, "HSE06": -1.32, "methods_agree_on_the_sign": "yes"}, "the wurtzite phase's last filled and first empty levels, in eV": {"HSE06": [0.83, -0.5]}}, "phases": {"wurtzite": {"search": "PET-MAD relaxed 51 starts, of which 51 kept this phase, and r²SCAN+rVV10 refined 2.", "r²SCAN+rVV10": {"a_A": 3.387, "c_A": 4.962, "c_over_a": 1.465, "mean_u": 0.4094, "least_and_most_buckling_of_a_column_A": [0.21, 0.64], "volume_per_cation_site_A3": 24.64, "by_element": {"Al": {"coordination": 3.9, "bond_A": 1.914, "bader_charge_e": 2.49}, "Sc": {"coordination": 4.0, "bond_A": 2.094, "bader_charge_e": 1.88}, "Hf": {"coordination": 4.1, "bond_A": 2.068, "bader_charge_e": 2.32}, "Ca": {"coordination": 4.1, "bond_A": 2.284, "bader_charge_e": 1.43}, "N": {"coordination": 3.6, "bond_A": 1.982, "bader_charge_e": -2.18}}}, "r²SCAN": {"a_A": 3.386, "c_A": 4.996}, "PBEsol": {"a_A": 3.404, "c_A": 4.879}, "LDA": {"a_A": 3.402, "c_A": 4.727}, "gap_eV": {"r²SCAN+rVV10": 2.45, "r²SCAN": 2.47, "PBEsol": 2.11, "LDA": 2.03, "HSE06": 3.26}}, "layered hexagonal (held flat)": {"r²SCAN+rVV10": {"a_A": 3.522, "c_A": 4.4, "c_over_a": 1.249, "mean_u": 0.5, "least_and_most_buckling_of_a_column_A": [0.0, 0.0], "volume_per_cation_site_A3": 23.64, "by_element": {"Al": {"coordination": 4.3, "bond_A": 1.986, "bader_charge_e": 2.5}, "Sc": {"coordination": 4.8, "bond_A": 2.131, "bader_charge_e": 1.88}, "Hf": {"coordination": 4.8, "bond_A": 2.11, "bader_charge_e": 2.34}, "Ca": {"coordination": 4.9, "bond_A": 2.281, "bader_charge_e": 1.4}, "N": {"coordination": 4.4, "bond_A": 2.053, "bader_charge_e": -2.19}}}, "r²SCAN": {"a_A": 3.528, "c_A": 4.407}, "PBEsol": {"a_A": 3.524, "c_A": 4.383}, "LDA": {"a_A": 3.496, "c_A": 4.343}, "gap_eV": {"r²SCAN+rVV10": 1.44, "r²SCAN": 1.48, "PBEsol": 1.06, "LDA": 0.99, "HSE06": 2.2}, "last_filled_and_first_empty_levels'_shifts_from_the_wurtzite_phase_eV": {"HSE06": [0.56, -0.49]}}, "rock salt": {"search": "PET-MAD relaxed 51 starts, of which 51 kept this phase, and r²SCAN+rVV10 refined 2.", "r²SCAN+rVV10": {"a_A": 4.337, "volume_per_cation_site_A3": 20.4, "by_element": {"Al": {"coordination": 5.5, "bond_A": 2.083, "bader_charge_e": 2.51}, "Sc": {"coordination": 5.8, "bond_A": 2.194, "bader_charge_e": 1.89}, "Ca": {"coordination": 5.8, "bond_A": 2.309, "bader_charge_e": 1.38}, "Hf": {"coordination": 5.9, "bond_A": 2.174, "bader_charge_e": 2.38}, "N": {"coordination": 5.5, "bond_A": 2.136, "bader_charge_e": -2.2}}}, "r²SCAN": {"a_A": 4.346}, "PBEsol": {"a_A": 4.329}, "LDA": {"a_A": 4.292}, "gap_eV": {"r²SCAN+rVV10": 0.73, "r²SCAN": 0.79, "PBEsol": 0.34, "LDA": 0.25, "HSE06": 1.46}, "last_filled_and_first_empty_levels'_shifts_from_the_wurtzite_phase_eV": {"HSE06": [0.84, -0.95]}}, "zinc blende": {"search": "PET-MAD relaxed 51 starts, of which 51 kept this phase, and r²SCAN+rVV10 refined 2.", "r²SCAN+rVV10": {"a_A": 4.648, "volume_per_cation_site_A3": 25.1, "by_element": {"Al": {"coordination": 4.0, "bond_A": 1.923, "bader_charge_e": 2.48}, "Sc": {"coordination": 3.9, "bond_A": 2.08, "bader_charge_e": 1.86}, "Ca": {"coordination": 4.0, "bond_A": 2.295, "bader_charge_e": 1.43}, "Hf": {"coordination": 3.9, "bond_A": 2.044, "bader_charge_e": 2.27}, "N": {"coordination": 3.7, "bond_A": 1.985, "bader_charge_e": -2.17}}}, "r²SCAN": {"a_A": 4.656}, "PBEsol": {"a_A": 4.645}, "LDA": {"a_A": 4.606}, "gap_eV": {"r²SCAN+rVV10": 2.31, "r²SCAN": 2.33, "PBEsol": 1.91, "LDA": 1.9, "HSE06": 3.01}, "last_filled_and_first_empty_levels'_shifts_from_the_wurtzite_phase_eV": {"HSE06": [-0.11, -0.36]}}}, "r²SCAN+rVV10_structure_of_the_wurtzite_phase": {"cell_A": [[10.16, 0.0, 0.0], [0.0, 11.732, 0.0], [0.0, 0.0, 9.924]], "fractional_positions": {"Al": "0.0023 0.0082 0.0053; 0.1656 0.2374 0.0126; 0.9916 0.1557 0.2493; 0.9954 0.0061 0.5027; 0.9956 0.1563 0.7580; 0.1601 0.9302 0.2565; 0.0028 0.5002 0.5098; 0.0010 0.6774 0.7611; 0.1600 0.9241 0.7540; 0.3436 0.1663 0.2586; 0.5056 0.4071 0.2689; 0.5158 0.2513 0.5027; 0.3421 0.4960 0.0167; 0.4968 0.7538 0.0037; 0.5032 0.9190 0.2533; 0.4956 0.7502 0.5041; 0.4969 0.9174 0.7586; 0.8400 0.2389 0.0026; 0.6675 0.1675 0.2504; 0.8310 0.2415 0.5041; 0.6733 0.1573 0.7601; 0.8329 0.9300 0.2532; 0.6655 0.4978 0.4956; 0.8402 0.9266 0.7604", "Sc": "0.1650 0.4077 0.2337; 0.9960 0.4925 0.9920; 0.1672 0.7612 0.9913; 0.1645 0.7582 0.5024; 0.3264 0.0001 0.0072; 0.4970 0.2507 0.9969; 0.3367 0.9940 0.4839; 0.3356 0.1582 0.7385; 0.4987 0.4101 0.7338; 0.3368 0.6786 0.2396; 0.3311 0.5027 0.4796; 0.3331 0.6696 0.7515; 0.6659 0.0006 0.9903; 0.8304 0.3991 0.2661; 0.8296 0.7647 0.9949; 0.6580 0.6708 0.2580", "Hf": "0.1605 0.2428 0.4840; 0.1702 0.4098 0.7587; 0.8364 0.4035 0.7315; 0.6680 0.6772 0.7384", "Ca": "0.9995 0.6690 0.2397; 0.6643 0.0082 0.4972; 0.6648 0.4965 0.9991; 0.8395 0.7584 0.4892", "N": "0.0012 0.0037 0.1940; 0.1670 0.2280 0.2125; 0.9850 0.1653 0.4417; 0.1500 0.4116 0.4545; 0.0003 0.0036 0.6967; 0.1482 0.2421 0.6932; 0.0050 0.1675 0.9495; 0.1807 0.4043 0.9711; 0.9909 0.4795 0.1938; 0.1796 0.7798 0.1991; 0.0197 0.6485 0.4694; 0.1511 0.9343 0.4466; 0.0065 0.5084 0.7163; 0.1581 0.7610 0.7243; 0.9980 0.6663 0.9557; 0.1522 0.9331 0.9422; 0.3362 0.0073 0.2238; 0.4991 0.2500 0.2093; 0.3505 0.1778 0.4567; 0.5089 0.4099 0.4678; 0.3316 0.9866 0.7030; 0.5197 0.2343 0.6967; 0.3202 0.1694 0.9477; 0.4756 0.4141 0.9378; 0.3488 0.4910 0.2157; 0.5010 0.7668 0.1910; 0.3394 0.6747 0.4587; 0.4931 0.8961 0.4387; 0.3243 0.4980 0.6916; 0.4979 0.7647 0.6959; 0.3423 0.6560 0.9689; 0.4875 0.9065 0.9473; 0.6601 0.0077 0.2098; 0.8351 0.2298 0.1915; 0.6725 0.1971 0.4350; 0.8404 0.4127 0.4876; 0.6656 0.9956 0.7363; 0.8350 0.2252 0.6942; 0.6782 0.1744 0.9477; 0.8438 0.3887 0.9340; 0.6604 0.4890 0.2352; 0.8134 0.7734 0.2069; 0.6446 0.6558 0.4753; 0.8529 0.9380 0.4363; 0.6723 0.5008 0.7031; 0.8443 0.7635 0.7302; 0.6520 0.6849 0.9431; 0.8499 0.9359 0.9491"}}, "run_times": ["one phase's search with PET-MAD, and its r²SCAN+rVV10 relaxations in our DFT code, 6 runs (96 atoms): 151 to 255 s each on 8 vCPUs (AMD EPYC 9755, Intel Xeon, Intel Xeon 6975P-C).", "one route's r²SCAN+rVV10 relaxations and elastic bands in our DFT code, with starts and steps from PET-MAD (96 atoms): 816 s on 8 vCPUs (AMD EPYC 9755).", "r²SCAN+rVV10 single points in our DFT code, with a search for lower electronic states and Bader charges (96 atoms): 1,048 s on 8 vCPUs (AMD EPYC 9755).", "the phases, bands and saddle relaxed again in r²SCAN, in our DFT code, with steps from PET-MAD (96 atoms): 880 s on 8 vCPUs (AMD EPYC 9755).", "r²SCAN single points in our DFT code, with a search for lower electronic states (96 atoms): 587 s on 8 vCPUs (AMD EPYC 9755).", "the phases, bands and saddle relaxed again in PBEsol, in our DFT code, with steps from PET-MAD (96 atoms): 744 s on 8 vCPUs (AMD EPYC 9755).", "PBEsol single points in our DFT code, with a search for lower electronic states (96 atoms): 212 s on 8 vCPUs (AMD EPYC 9755).", "the phases, bands and saddle relaxed again in LDA, in our DFT code, with steps from PET-MAD (96 atoms): 705 s on 8 vCPUs (AMD EPYC 9755).", "LDA single points in our DFT code, with a search for lower electronic states (96 atoms): 210 s on 8 vCPUs (AMD EPYC 9755).", "HSE06 single points in our DFT code, with a search for lower electronic states (96 atoms): 82 s on one H100."]}